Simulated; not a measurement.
{"material": "amorphous Ti₀.₉Nd₀.₁O₁.₉₅ on InGaAs₂", "family": "amorphous insulators on silicon, germanium and other cubic channels", "design": {"channel": "InGaAs2", "host": "Ti", "guest": "Nd", "share": 0.1, "nitrogen": 0}, "what": "one cell of amorphous Ti₀.₉Nd₀.₁O₁.₉₅", "formula": "Nd4Ti31O68", "method": "Quenched from the melt with the learned potential PET-MAD, which also gave the vibrations, and relaxed with its cell in r²SCAN (our DFT code). The gap with vibrations is from one snapshot, so its difference from the gap at rest is noisy. A gap is at Γ. It passes over one filled level for every 20 anions, and up to as many empty ones that are spread over fewer than ten atoms. Our DFT code is version 0.2.0, and VASP is version 6.6.1, in our patched build r10. PET-MAD gives forces in two ways, as the gradient of its energy and by a quicker direct prediction, which needn't agree with it. This cell was quenched with the gradient, and the glasses in the method's own check against measurements with the direct forces. The optical permittivity is from r²SCAN in VASP.", "check_against_measurements": {"summary": "This method failed its check, against internal photoemission from one group on 12 channels and photoemission from seven groups on silicon. Between channels, a change in the insulator's conduction edge over the channel's valence edge was 0.68 eV off (root mean square), where 0.5 was allowed and predicting no change gives 0.70. A change of insulator was 0.69 eV off for electrons, against 0.64, and 0.87 for holes, against 0.92. Without silica, both were about twice as far off as predicting no change. Against internal photoemission, the conduction edges of insulators other than silica lay 0.5 eV too low on silicon, on average, and 0.5 eV too high on germanium. Barriers for holes were 0.7 eV too high on average, and Al₂O₃'s and HfO₂'s on silicon 0.9 to 2.3 eV too high. Nine of the alloy channels weren't compared, SiGe among them. The channel's gap, which the barrier for electrons subtracts, is unchecked, as are the density, the permittivity and the bonds.", "properties": {}}, "known_limit": "Where our DFT code holds a lanthanide's 4f shell in the core, it uses pslibrary's PAW files with an added f projector. That projector was set by agreement with VASP, so a repeat in VASP isn't wholly independent.", "caveats": ["The learned potential treated Nd as La. DFT has Nd with its 4f shell in the core, so the edges leave out any 4f levels.", "By our own rule, a cell is partly crystallised if its cations' strongest Bragg peak is over half a perfect crystal's. Glassy ones have 0.15 to 0.4 of it, and some lie between.", "The hybrid's gaps of these glasses can miss those of real films by about 2 eV either way. Silica's is 9.9 eV against a measured 8.9 (Afanas'ev and Stesmans, 2000)."], "quench_ps": 13.8, "partly_crystallised": false, "density_g_cm3": 3.607, "optical_permittivity_zz": 4.304, "gap_ev": {"r2scan": 3.44, "hse06": 4.608, "dielectric_dependent_pbe0": 5.206, "dielectric_dependent_pbe0_with_vibrations": 5.088}, "cations": {"Nd": {"anions_around": 8.0, "median_bond_angstrom": 2.466}, "Ti": {"anions_around": 5.097, "median_bond_angstrom": 1.881}}, "largest_force_left_ev_angstrom": 0.05, "structure_from_learned_potential": {"lattice_angstrom": [[11.413, 0.0, 0.0], [0.0, 11.413, 0.0], [0.0, 0.0, 11.413]], "sites_fractional": [["O", 0.1776, 0.0519, 0.3941], ["Ti", 0.7483, 0.5487, 0.5913], ["Ti", 0.344, 0.8168, 0.0522], ["O", 0.7877, 0.7515, 0.3553], ["Ti", 0.1534, 0.2188, 0.7346], ["O", 0.279, 0.8792, 0.9154], ["O", 0.8311, 0.2168, 0.5366], ["Ti", 0.5078, 0.1707, 0.7644], ["O", 0.0981, 0.5261, 0.2044], ["O", 0.1444, 0.6889, 0.0125], ["Ti", 0.0052, 0.7345, 0.9549], ["O", 0.4566, 0.3058, 0.8416], ["O", 0.1873, 0.0832, 0.6416], ["O", 0.0012, 0.637, 0.4288], ["Ti", 0.9041, 0.2333, 0.0772], ["Ti", 0.9058, 0.9508, 0.1665], ["O", 0.1864, 0.3145, 0.8788], ["O", 0.0301, 0.2729, 0.6604], ["Ti", 0.5826, 0.9394, 0.1889], ["O", 0.6557, 0.1508, 0.4199], ["O", 0.8769, 0.4483, 0.5843], ["Ti", 0.9289, 0.7763, 0.4161], ["O", 0.3128, 0.4296, 0.1525], ["O", 0.5108, 0.3091, 0.1285], ["O", 0.6391, 0.5962, 0.4762], ["O", 0.2779, 0.3011, 0.6803], ["O", 0.4524, 0.2255, 0.3225], ["O", 0.2614, 0.8738, 0.6775], ["O", 0.6537, 0.3879, 0.5316], ["O", 0.5663, 0.7534, 0.2306], ["Ti", 0.1017, 0.1649, 0.2884], ["Ti", 0.5451, 0.0334, 0.473], ["Ti", 0.5533, 0.4794, 0.4143], ["O", 0.0669, 0.0259, 0.2014], ["O", 0.8336, 0.6833, 0.6167], ["O", 0.93, 0.4203, 0.3598], ["O", 0.463, 0.9179, 0.0889], ["Ti", 0.9691, 0.3382, 0.5255], ["O", 0.6538, 0.3945, 0.3044], ["Ti", 0.0852, 0.5205, 0.3662], ["O", 0.6533, 0.2781, 0.7404], ["O", 0.6304, 0.9546, 0.5731], ["O", 0.3226, 0.6616, 0.1561], ["O", 0.8554, 0.0052, 0.3286], ["O", 0.8639, 0.0763, 0.0871], ["Ti", 0.2992, 0.531, 0.5426], ["Nd", 0.3876, 0.7335, 0.3505], ["O", 0.9724, 0.2359, 0.9407], ["O", 0.4804, 0.5505, 0.298], ["Ti", 0.9104, 0.8044, 0.6848], ["Ti", 0.5934, 0.238, 0.2443], ["O", 0.4118, 0.4232, 0.4968], ["Ti", 0.596, 0.4203, 0.8183], ["Ti", 0.1366, 0.2092, 0.9858], ["O", 0.4311, 0.7133, 0.9742], ["Ti", 0.3496, 0.2831, 0.1823], ["O", 0.0185, 0.7769, 0.8009], ["O", 0.6628, 0.4474, 0.9587], ["Ti", 0.6443, 0.9216, 0.7331], ["Ti", 0.3188, 0.4224, 0.8208], ["O", 0.2277, 0.2626, 0.3031], ["O", 0.7966, 0.2385, 0.2483], ["O", 0.7415, 0.8789, 0.1596], ["O", 0.12, 0.4075, 0.4872], ["Ti", 0.7854, 0.5398, 0.0311], ["Ti", 0.1502, 0.912, 0.2954], ["O", 0.2713, 0.1924, 0.0759], ["O", 0.2653, 0.528, 0.7068], ["Nd", 0.3183, 0.2309, 0.4887], ["O", 0.377, 0.0758, 0.7901], ["Ti", 0.2378, 0.9575, 0.5387], ["Ti", 0.2109, 0.5637, 0.098], ["O", 0.8419, 0.3879, 0.095], ["Nd", 0.3769, 0.7089, 0.7739], ["Ti", 0.7159, 0.725, 0.2101], ["Ti", 0.8123, 0.4157, 0.2581], ["O", 0.008, 0.8302, 0.2852], ["O", 0.2792, 0.5055, 0.9512], ["O", 0.9513, 0.8485, 0.0497], ["O", 0.2339, 0.5831, 0.4013], ["Ti", 0.6761, 0.248, 0.5799], ["O", 0.2651, 0.8666, 0.2032], ["O", 0.6068, 0.0575, 0.8115], ["Ti", 0.2524, 0.9867, 0.799], ["O", 0.6144, 0.0941, 0.1772], ["O", 0.9653, 0.868, 0.5489], ["O", 0.4643, 0.5164, 0.8268], ["O", 0.5167, 0.1735, 0.5957], ["Nd", 0.4893, 0.5423, 0.0785], ["O", 0.6769, 0.524, 0.7273], ["O", 0.7988, 0.8885, 0.7565], ["O", 0.0507, 0.2424, 0.1426], ["O", 0.1437, 0.0939, 0.8675], ["O", 0.9903, 0.2045, 0.3922], ["O", 0.3813, 0.0143, 0.5073], ["O", 0.8003, 0.5693, 0.2032], ["Ti", 0.8267, 0.1457, 0.3793], ["O", 0.547, 0.8086, 0.7573], ["O", 0.5263, 0.9437, 0.3424], ["O", 0.2127, 0.8372, 0.4337], ["O", 0.679, 0.6547, 0.0539], ["O", 0.3865, 0.6575, 0.5542], ["O", 0.9057, 0.6073, 0.9568]]}, "structure_after_r2scan": {"lattice_angstrom": [[11.178, -0.325, -0.042], [-0.325, 11.534, -0.121], [-0.042, -0.121, 11.255]], "sites_fractional": [["O", 0.1747, 0.0539, 0.3918], ["Ti", 0.7607, 0.5584, 0.5948], ["Ti", 0.3407, 0.7995, 0.043], ["O", 0.7935, 0.7545, 0.3648], ["Ti", 0.1475, 0.2104, 0.7399], ["O", 0.2817, 0.8706, 0.9077], ["O", 0.8282, 0.2294, 0.5389], ["Ti", 0.5089, 0.1739, 0.7704], ["O", 0.0878, 0.5182, 0.1915], ["O", 0.1555, 0.6855, 0.0078], ["Ti", 0.0125, 0.7353, 0.957], ["O", 0.4594, 0.3124, 0.8432], ["O", 0.1748, 0.0775, 0.6455], ["O", 0.0128, 0.6392, 0.4148], ["Ti", 0.8951, 0.2316, 0.0739], ["Ti", 0.9065, 0.9527, 0.1654], ["O", 0.1916, 0.3027, 0.8863], ["O", 0.0292, 0.274, 0.666], ["Ti", 0.5814, 0.9326, 0.1909], ["O", 0.6502, 0.1546, 0.4209], ["O", 0.8871, 0.4604, 0.5907], ["Ti", 0.9403, 0.7729, 0.4251], ["O", 0.3059, 0.4248, 0.1515], ["O", 0.5086, 0.3082, 0.136], ["O", 0.6455, 0.6005, 0.4841], ["O", 0.2756, 0.296, 0.682], ["O", 0.4454, 0.2143, 0.327], ["O", 0.2549, 0.8698, 0.6744], ["O", 0.6517, 0.3993, 0.5444], ["O", 0.565, 0.7575, 0.2439], ["Ti", 0.0995, 0.1657, 0.2912], ["Ti", 0.5304, 0.0345, 0.473], ["Ti", 0.5533, 0.4823, 0.4176], ["O", 0.0714, 0.0279, 0.1905], ["O", 0.8575, 0.7013, 0.5965], ["O", 0.9309, 0.417, 0.3637], ["O", 0.4703, 0.9016, 0.0817], ["Ti", 0.9728, 0.3465, 0.534], ["O", 0.6546, 0.3894, 0.3156], ["Ti", 0.0855, 0.5168, 0.3561], ["O", 0.6603, 0.2857, 0.7456], ["O", 0.6217, 0.9607, 0.5705], ["O", 0.3263, 0.6539, 0.1552], ["O", 0.8554, 0.0151, 0.3262], ["O", 0.8607, 0.0728, 0.0846], ["Ti", 0.2911, 0.5209, 0.5352], ["Nd", 0.3824, 0.7303, 0.3491], ["O", 0.969, 0.2297, 0.9378], ["O", 0.4914, 0.5474, 0.2932], ["Ti", 0.9278, 0.8225, 0.6825], ["Ti", 0.5897, 0.2301, 0.2488], ["O", 0.4062, 0.4197, 0.4937], ["Ti", 0.6007, 0.4292, 0.81], ["Ti", 0.1316, 0.2003, 0.9918], ["O", 0.4271, 0.7004, 0.9628], ["Ti", 0.3464, 0.2838, 0.1908], ["O", 0.0269, 0.7875, 0.8045], ["O", 0.652, 0.4517, 0.9607], ["Ti", 0.6487, 0.9304, 0.7296], ["Ti", 0.3224, 0.4203, 0.8106], ["O", 0.2236, 0.2711, 0.3161], ["O", 0.7925, 0.2385, 0.247], ["O", 0.7424, 0.8737, 0.1629], ["O", 0.1248, 0.4212, 0.4948], ["Ti", 0.7837, 0.5397, 0.0374], ["Ti", 0.1541, 0.9162, 0.2833], ["O", 0.264, 0.1828, 0.0918], ["O", 0.2579, 0.5237, 0.702], ["Nd", 0.3149, 0.2179, 0.4953], ["O", 0.3717, 0.079, 0.7947], ["Ti", 0.2145, 0.9477, 0.5398], ["Ti", 0.2104, 0.554, 0.0911], ["O", 0.8345, 0.3869, 0.092], ["Nd", 0.3744, 0.7088, 0.7612], ["Ti", 0.7138, 0.7237, 0.2199], ["Ti", 0.8101, 0.4147, 0.2591], ["O", 0.0042, 0.8397, 0.2877], ["O", 0.2892, 0.5007, 0.9476], ["O", 0.9588, 0.8465, 0.0512], ["O", 0.2408, 0.5741, 0.3838], ["Ti", 0.673, 0.258, 0.582], ["O", 0.2638, 0.8593, 0.1915], ["O", 0.6098, 0.0644, 0.81], ["Ti", 0.2459, 0.9807, 0.802], ["O", 0.6093, 0.0892, 0.1788], ["O", 0.0089, 0.8794, 0.5515], ["O", 0.4683, 0.5181, 0.7951], ["O", 0.5112, 0.1798, 0.6001], ["Nd", 0.4842, 0.5355, 0.0757], ["O", 0.7031, 0.5409, 0.7392], ["O", 0.8099, 0.9045, 0.7404], ["O", 0.0425, 0.2423, 0.1461], ["O", 0.1361, 0.0826, 0.8741], ["O", 0.9928, 0.21, 0.3998], ["O", 0.368, 0.0169, 0.5152], ["O", 0.8021, 0.568, 0.2102], ["Ti", 0.8239, 0.1516, 0.3803], ["O", 0.5512, 0.8129, 0.7548], ["O", 0.5079, 0.9418, 0.342], ["O", 0.2147, 0.8373, 0.4208], ["O", 0.6746, 0.6495, 0.0656], ["O", 0.3812, 0.6557, 0.5486], ["O", 0.9051, 0.6093, 0.9581]]}, "run_times": ["r²SCAN and HSE06 on the channel's crystal in our DFT code (8 atoms): 279 s on 16 vCPUs (AMD EPYC).", "melt and quench of the insulator on the channel with PET-MAD, 10 runs (230 atoms): 731 to 1,534 s each on 16 vCPUs (AMD EPYC, Intel Xeon).", "r²SCAN relaxation of the stack in our DFT code, 10 runs (230 atoms): 352 to 694 s each on 16 vCPUs (Intel Xeon).", "melt, quench and vibrations of the glass with PET-MAD, on its energy's gradient, 6 runs (103 atoms): 3,393 to 3,507 s each on 4 vCPUs (AMD EPYC).", "r²SCAN relaxation of the glass in our DFT code, 6 runs (103 atoms): 175 to 406 s each on 16 vCPUs (AMD EPYC, Intel Xeon).", "levels of the glass in our DFT code, once with HSE06 and twice with dielectric-dependent PBE0, 6 runs (103 atoms): 270 to 417 s each on 16 vCPUs (AMD EPYC)."]}